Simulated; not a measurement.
{"formula": "Ta4Ni2C", "space_group": "Fd-3m", "property": "electric field gradients and quadrupole couplings", "method": {"name": "r²SCAN", "program": "our DFT code", "known_error": "In our tests on 74 crystals, 83 quadrupole couplings of various elements lay typically 10% from the measured ones, and within 25% four times in five, though small ones can be far off."}, "notes": ["The gradients are for atoms at rest. Vzz is the tensor's principal value of largest size. A coupling is the size of eQVzz/h, for the isotope's tabulated quadrupole moment Q (Stone, IAEA, INDC(NDS)-0833, 2021). A site's number counts its element's sites in the structure's order.", "Spin–orbit coupling is left out, which can move the gradients at and beside Ta. In our tests it moved some heavy elements' by next to nothing, and Bi's in Bi₂Se₃ by over half.", "The gradient at Ni is less sure than the known error says. In our repeats of gradients over 0.3 × 10²¹ V/m² that passed our other checks, our DFT code's and VASP's sizes differed by over a quarter at 17 of 48 sites of Ni and 12 of 44 of Ir, against 4% of all others."], "caution": "Some of these results are doubtful; see the notes after them.", "values": {"sites": {"Ta1": {"Vzz_1e21_V_per_m2": -5.44, "asymmetry": 0.0, "isotope": "181Ta", "quadrupole_coupling_size_MHz": 417, "highest_NQR_line_MHz": 89.3}, "Ta2": {"Vzz_1e21_V_per_m2": -26.7, "asymmetry": 0.25, "isotope": "181Ta", "quadrupole_coupling_size_MHz": 2050, "highest_NQR_line_MHz": 437}, "Ni": {"Vzz_1e21_V_per_m2": -4.68, "asymmetry": 0.0, "Vzz_axis": "along ⟨111⟩", "isotope": "61Ni", "quadrupole_coupling_size_MHz": 18.3, "highest_NQR_line_MHz": 9.17}, "C": {"Vzz_1e21_V_per_m2": -0.11, "asymmetry": 0.0}}}, "structure": {"origin_choice": 2, "cell": {"a": 11.615}, "sites": [["Ta", "16c", 0, 0, 0], ["Ta", "48f", 0.4418, 0.125, 0.125], ["Ni", "32e", 0.2051, 0.2051, 0.2051], ["C", "16d", 0.5, 0.5, 0.5]], "relaxed_in": "r²SCAN", "starting_structure": "a calculated one from the Materials Project"}, "ground_state": {"method": "r²SCAN", "program": "our DFT code", "energy_above_hull_meV_per_atom": 0, "magnetic_order": "none"}, "notes_on_the_results": {"notes": ["Among the atoms of Ni, Vzz lies along 4 different directions.", "By Löwdin's projections, Ni's d orbitals hold 8.75 electrons, and dxy + dx²−y² − (dxz + dyz)/2 − dz² is −0.10, with z along the axis of Vzz. These counts move charge from anions to cations, so they compare only between sites with like neighbours, and to about 0.03 electron. A positive imbalance makes Vzz more positive, but uneven p orbitals, which aren't counted, often outweigh it.", "At Ta1, Ta2 and C, a coarser mesh of k-points may change the gradient by up to a quarter, or by 0.04 × 10²¹ V/m² where it is small."]}, "run_times": {"this_property": ["Our DFT code, r²SCAN single point with electric field gradients (28 atoms, 7×7×7 k-mesh): 19 s on 16 vCPUs (AMD EPYC).", "Our DFT code, r²SCAN single point with electric field gradients (28 atoms, 5×5×5 k-mesh): 22 s on 4 vCPUs (AMD EPYC).", "Our DFT code, r²SCAN single point (28 atoms, 6×6×6 k-mesh): 43 s on 4 vCPUs (AMD EPYC).", "Together these used 9.4 vCPU-minutes."]}}